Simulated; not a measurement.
{"formula": "CsSrNbS4", "space_group": "P2_1/m", "property": "refractive index and optical absorption", "method": {"name": "r²SCAN+rVV10 by independent particles, moved to HSE06's gap, without excitons, local fields, phonons or spin–orbit coupling", "program": "dft", "known_error": "In our tests on 54 crystals with direct gaps over 1.2 eV, it missed the refractive index measured below the gap by 3% on average, while Abbe numbers were about a quarter too high, and absorption near the edge was often only half the measured."}, "notes": ["The onsets share the error of HSE06's gap. In our tests on 150 semiconductors to which it gave 1 to 4 eV, HSE06 missed the measured gap by 0.3 eV on average, and was up to about 1 eV too narrow in ionic ones.", "The remaining notes are on the crystal's structure and ground state.", "The gap in r²SCAN+rVV10 is typically 20 to 30% too narrow, by our tests."], "values": {"refractive_index_at_long_wavelengths": 2.17, "electronic_permittivity": 4.72, "refractive_index_at_589_nm": 2.3, "refractive_index_at_589_nm_by_polarisation": {"perpendicular to the ab plane": 2.26, "along b": 2.3, "along a": 2.34}, "birefringence_at_long_wavelengths": 0.059, "birefringence_at_589_nm": 0.075, "abbe_number": 11, "onset_of_direct_absorption_at_1_per_μm_eV": 3.42, "onset_above_band_gap_eV": 0.31, "onset_of_direct_absorption_at_10_per_μm_eV": 3.55, "direct_absorption_at_589_nm_per_μm": 0, "efficiency_of_an_ideal_solar_cell_0.5_μm_thick_by_direct_absorption_percent": 1.6}, "structure": {"cell": {"a": 6.951, "b": 6.942, "c": 9.458, "beta": 108.31}, "sites": [["Cs", "2e", 0.2207, 0.25, 0.4348], ["Sr", "2e", 0.2694, 0.25, 0.9519], ["Nb", "2e", 0.7093, 0.25, 0.8229], ["S", "2e", 0.9058, 0.25, 0.0644], ["S", "2e", 0.9064, 0.25, 0.6709], ["S", "4f", 0.5047, 0.0068, 0.217]], "relaxed_in": "r²SCAN+rVV10", "starting_structure": "a calculated one from the Alexandria database"}, "ground_state": {"method": "r²SCAN+rVV10", "program": "dft", "energy_above_hull_meV_per_atom": 0, "magnetic_order": "none"}, "notes_on_the_results": {"notes": ["Every transition is moved up by 0.62 eV, which makes the least direct gap 3.16 eV, as in HSE06. The band gap in HSE06 is 3.11 eV, and without phonons nothing is absorbed between the two.", "The transition across r²SCAN+rVV10's least direct gap, at Γ, is forbidden or nearly so: its Kane energy 2|p|²/m is under 0.01 eV. The first transition at that point whose mean Kane energy is 1 eV or more lies 0.43 eV higher.", "Some polarisation reaches 1 per μm at 3.39 eV, and at 3.61 eV all of them do, a spread of 0.22 eV. The first polarisation lies along b and the last at 46° from a, 90° apart.", "Up to 10 eV, the mean ε₂, smoothed by 0.1 eV, has peaks of 5.8 at 4.1 eV, 6.3 at 5.1 eV, 5.2 at 6.5 eV and 4.0 at 9.2 eV.", "Sunlight (AM1.5G) offers 1.3 mA/cm² above the band gap of 3.11 eV, of which a film 500 nm thick on a mirror, with no reflection at its front, absorbs 0.6 by direct transitions. With only the radiative loss of a perfect absorber with that gap, a film's efficiency would be 1.6%."]}, "run_times": {"this_property": ["HSE06 single point with band energies (14 atoms, 24 k-points, bands at 6 k-points): 18 s on 16 vCPUs (Intel Xeon).", "r²SCAN+rVV10 single point with independent-particle optics (14 atoms, 40 k-points, 152 bands, k·p interpolation between the k-points): 2.5 min on 4 vCPUs (Intel Xeon).", "r²SCAN+rVV10 single point with independent-particle optics (14 atoms, 40 k-points, 1 k-point for the optics, 52 empty bands): 45 s on 4 vCPUs (Intel Xeon).", "Together these used 18 vCPU-minutes."]}}